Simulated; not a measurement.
{"formula": "Ba4SeS3", "space_group": "Cmmm", "property": "point defect", "of": {"defect": "S on Se's site"}, "method": {"name": "HSE06 supercell at one k-point, with the atoms held where r²SCAN+rVV10 left them after a search in PBEsol, and corrected for its size", "program": "VASP 6.6.1, with our DFT code for the band gap and the permittivities, and pydefect 0.10.1 for the correction", "known_error": "This sort of defect wasn't checked systematically, but donors' levels deeper than 0.1 eV were 0.3 eV from measured ones on average, and anion vacancies' 0.5 eV; it binds localised holes less deeply than our study in r²SCAN, by up to 2 eV in the widest gaps."}, "notes": ["Charges from +2 to −2 were calculated, in a supercell of 48 atoms whose images lie 12.1 Å apart. There, at one mean-value k-point, away from Γ, VASP relaxed 16 defect structures with PBEsol, and then, with r²SCAN+rVV10, the best at each charge that the defect held. A relaxation stops, often at its first step in the second functional, once it is predicted to gain under 4 meV more in the first or 8 meV in the second, and that gain is counted. One that runs out of steps may have up to 50 meV left. The size correction (after Kumagai and Oba) uses a static permittivity of 12.7.", "An electron that might trap itself beside it wasn't sought. Only the nearest neighbours are listed, so longer bonds may be left out.", "The remaining notes are on the crystal's structure and ground state.", "The gap in r²SCAN+rVV10 is typically 20 to 30% too narrow, by our tests."], "caution": "Some of these results are doubtful; see the notes after them.", "structure": {"cell": {"a": 9.118, "b": 12.894, "c": 4.558}, "sites": [["Ba", "4g", 0.2446, 0, 0], ["Ba", "4j", 0, 0.2473, 0.5], ["Se", "2c", 0.5, 0, 0.5], ["S", "2d", 0, 0, 0.5], ["S", "4e", 0.25, 0.25, 0]], "relaxed_in": "r²SCAN+rVV10", "starting_structure": "a calculated one from the Alexandria database"}, "values": {"host_band_gap_eV": 2.99, "stable_charges": [0], "transition_levels": []}, "ground_state": {"method": "r²SCAN+rVV10", "program": "our DFT code", "energy_above_hull_meV_per_atom": 5, "magnetic_order": "none"}, "notes_on_the_results": {"notes": ["VASP then ran HSE06 on two of the defect's structures and on the perfect cell, with the atoms held. Those are the states that were stable in r²SCAN or might become so, and the hybrid hasn't tested any other charge. The valence-band top is the perfect cell's highest level, moved by r²SCAN's step from its k-point to the true top, and the gap of 3.0 eV is HSE06's by our DFT code.", "The defect is neutral at every Fermi level, with no level found in the gap. No positive state was found to be stable in the gap. No negative state was found to be stable in the gap.", "Counting from the valence-band top, the study from r²SCAN+rVV10's energies, in the same gap, has (+1/0) at 0.10 eV. That study's energy at a charge of +1 isn't plain r²SCAN's, whose self-interaction tends to spread a carrier. The trapped hole's energy is taken from its orbital, as calculated in the same structure without that carrier.", "At a charge of 0, it has 6 Ba at 3.21 Å, where Se had 6 Ba at 3.26 Å.", "In HSE06 some of the charge is in a band at a charge of +1, so that state is left out.", "HSE06 often makes so wide a gap too narrow, by a few tenths of an eV or, in the widest, by over 2 eV, so levels may lie further from one edge or both than is given, and one just inside the true gap may be missed."]}, "run_times": {"this_property": ["Our DFT code, r²SCAN single point, 2 runs (8 atoms): 7 s (32 k-points) and 11 s (128 k-points) on 4 vCPUs (AMD EPYC).", "Our DFT code, r²SCAN single point with band energies, 2 runs (8 atoms, 32 k-points): 9 s (bands at 15 k-points) and 15 s (bands at 63 k-points) on 4 vCPUs (AMD EPYC).", "Our DFT code, HSE06 single point with band energies (8 atoms, 45 k-points, bands at 3 k-points): 53 s on 16 vCPUs (Intel Xeon).", "Our DFT code, r²SCAN single point with band energies (8 atoms, 105 k-points, bands at 4 k-points): 14 s on 4 vCPUs (Intel Xeon).", "Our DFT code, r²SCAN DFPT Γ-point phonons, permittivity and Born charges with their ground state (8 atoms, 54 k-points, further k-points of its own for the field's response): 37 s on 16 vCPUs (Intel Xeon).", "pydefect, finite-size charge corrections, 19 runs: 2 to 3 s each on 4 vCPUs, summing to 45 s.", "Its runs, timed or not, include those on the perfect crystal, and the semilocal search for the defect's structures."]}}